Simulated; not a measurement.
{"formula": "Cu", "space_group": "Fm-3m", "property": "dilute substitutional solute", "of": {"solute": "Ni"}, "method": {"name": "r²SCAN supercell, relaxed in a fixed cell and corrected for its strain", "program": "dft", "known_error": "In pure non-magnetic metals, plain r²SCAN missed 22 measured heats of solution by 0.13 eV on average and up to 0.5, 32 changes of volume by 0.6 Å³ and up to 3.8, with transition metals' the worst, and 18 bindings with a vacancy by 0.07 eV and up to 0.2, and all three heats at saturation were 0.3 to 0.7 eV too high."}, "notes": ["One atom of Ni took the place of one of Cu in a supercell of 64 atoms that repeats every 10.1 Å, and the atoms were relaxed in the fixed cell.", "No site between the atoms was calculated. Each relaxation kept its starting symmetry, so a lower form with less would have been missed. Zero-point motion and the entropy of vibrations are left out."], "caution": "The crystal's structure or ground state is in some doubt; see the notes after the results.", "structure": {"cell": {"a": 3.577}, "sites": [["Cu", "4a", 0, 0, 0]], "relaxed_in": "r²SCAN", "starting_structure": "a measured one from the Crystallography Open Database"}, "values": {"replaces": "Cu", "heat_of_solution_from_its_element_eV": 0.06, "heat_of_solution_at_saturation_eV": 0.06, "change_of_volume_Å3_per_solute_atom": -1.3}, "ground_state": {"method": "r²SCAN", "program": "dft", "energy_above_hull_meV_per_atom": 0, "magnetic_order": "none"}, "notes_on_the_results": {"notes": ["Its heat of solution is 0.06 eV, counted from ferromagnetic fcc Ni (space group Fm-3m). None of the compounds of Ni that were calculated would form first, so the heat at saturation is the same. The higher that is, the less dissolves.", "Relaxing moves the nearest atoms: 12 Cu by 0.01 Å inwards on average. By the cell's stress and the host's bulk modulus, each atom of Ni would shrink the crystal by 1.3 Å³, or 12% of a mean atom's volume. The Ni has next to no moment.", "The remaining notes are on the crystal's structure and ground state.", "Only estimates put some other structures of this formula higher, so one may still be lower. They rest partly on a stored DFT result in the DFT code's r²SCAN+rVV10, shifted by a fit to the scale of the DFT code's r²SCAN, and partly on structures that a learned potential relaxed, and DFT didn't."]}, "run_times": {"this_property": ["Choice of a supercell: 6 s on 16 vCPUs (AMD EPYC).", "r²SCAN single point, 3 runs (1 atom, 24×24×24 k-mesh): 4 to 5 s each on 4 vCPUs (AMD EPYC), summing to 14 s.", "r²SCAN single point, 2 runs (64 atoms): 60 s (3×3×3 k-mesh, spin-polarised) and 66 s (6×6×6 k-mesh) on 16 vCPUs (AMD EPYC).", "r²SCAN relaxation in a fixed cell, 4 runs (64 atoms, 3×3×3 k-mesh): from 19 s (2 steps) to 63 s (spin-polarised, 4 steps) on 16 vCPUs (AMD EPYC), summing to 2.8 min.", "Together these used 80 vCPU-minutes.", "Its runs, timed or not, include those on the perfect crystal, but not any shared ones behind its elements' energies and its competing phases."]}}